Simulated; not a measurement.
{"formula": "NbW2Fe9", "space_group": "R-3m", "property": "orbital make-up of the electronic states", "method": {"name": "r²SCAN, with Löwdin's projections of the states", "program": "our DFT code", "known_error": "In our tests on 61 crystals, our DFT code and VASP agreed within 0.05 eV on a centre and 1 point on a share nine times in ten, but another choice of orbitals often changes a share by 10 to 60% of itself, and typically moves a centre by 0.1 eV, or by 0.3 for an early metal's d and 0.7 for a metal's p."}, "notes": ["Our DFT code projects the states on free atoms' orbitals, made orthogonal by Löwdin's method, and our own script averages over energy, so counts and shares are approximate.", "A shell's centre is the mean energy of the middle 80% of its filled states, over all its element's atoms, and its marks are the means around their 10% and 90% points. Its count includes its share of the bonds, so a formally empty shell has one too.", "Energies are from the Fermi level, and states are counted down to −12 eV, or −17 for Nb 4d and W 5d. A shell may have gaps between its marks, so its centre is a mean and needn't be a level. Weight in a distant band can pull a mark far out, and the centre too.", "Densities of states are of both spins, and are converged to about 5%, except beside narrow peaks and in dips. Those at the Fermi level are averaged over about 0.1 eV, so beside a steep edge they take in its tail.", "The rest of the states lies in shells that aren't named, such as most elements' outer s, or in no orbital, as between the atoms. Most metals' empty p shells aren't projected on, so their neighbours' counts and shares take in part of that weight.", "These states are calculated without spin–orbit coupling, which would split W 5d.", "The remaining notes are on the crystal's structure and ground state.", "r²SCAN puts the magnetic metals Cr, Fe and Co too low in energy beside many of their compounds, so one that has been made can seem unstable, most of all where that element is among its competing phases.", "r²SCAN can give a metal moments that are too large, or that the real one lacks, and can choose the wrong order."], "structure": {"cell": {"a": 4.772, "c": 23.635}, "sites": [["Nb", "3a", 0, 0, 0], ["W", "6c", 0, 0, 0.1473], ["Fe", "3b", 0, 0, 0.5], ["Fe", "6c", 0, 0, 0.3329], ["Fe", "18h", 0.1653, 0.8347, 0.2481]], "relaxed_in": "r²SCAN", "starting_structure": "a calculated one from the Alexandria database"}, "values": {"filled_shells": {"Nb 4d": {"electrons_per_atom": 4.3, "centre_eV": -2.61, "lower_mark_eV": -4.9, "upper_mark_eV": -0.7}, "W 5d": {"electrons_per_atom": 5.1, "centre_eV": -2.68, "lower_mark_eV": -5.1, "upper_mark_eV": -0.6}, "Fe 3d": {"electrons_per_atom": 6.7, "centre_eV": -2.71, "lower_mark_eV": -4.8, "upper_mark_eV": -0.9}}, "states_at_the_fermi_level_per_eV_per_atom": 0.87, "mean_states_per_eV_per_atom_in_ranges_from_the_fermi_level": {"−1.5 to 0 eV": 1.04, "−0.3 to 0 eV": 0.69, "0 to 0.3 eV": 0.91, "0 to 1.5 eV": 0.87}, "shares_at_the_fermi_level_percent": {"Fe 3d": 59, "W 5d": 18, "Nb 4d": 13, "the rest": 10}, "states_at_the_fermi_level_per_eV_per_atom_of_its_element": {"Nb 4d": 1.37, "W 5d": 0.92, "Fe 3d": 0.68}}, "ground_state": {"method": "r²SCAN", "program": "our DFT code", "energy_above_hull_meV_per_atom": 191, "magnetic_order": "ferrimagnetic"}, "notes_on_the_results": {"notes": ["Within 1.5 eV of the Fermi level the density of states, per eV and atom and averaged over about 0.1 eV, is highest (1.49) at −1.30 eV. Within 1.5 eV of the Fermi level it is lowest (0.56) at −0.35 eV."]}, "run_times": {"this_property": ["Our DFT code, r²SCAN single point with density of states (12 atoms, 9×9×9 k-mesh, 16×16×16 k-mesh for the density of states, spin-polarised): 3.7 min on 16 vCPUs (Intel Xeon)."]}}